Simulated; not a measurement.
{"formula": "Ba2CuTeO6", "space_group": "I4/mmm", "property": "Bader charges", "method": {"name": "r²SCAN+U (U = 3 eV on Cu), with Bader's analysis of the density", "program": "our DFT code", "known_error": "In our tests on over 100 crystals, our DFT code's and VASP's mean charges of an element differed by 0.01 e in the median, and by about 0.3 e at most, in perchlorates, where our DFT code's match a calculation with all the electrons."}, "notes": ["A Bader charge is not an oxidation state: in a salt it's usually smaller, and in an alloy it also counts how the atoms share the space.", "Our own script averages the atoms' charges, and gives any maximum of the density on a bond between two like atoms of a non-metal or metalloid to those atoms.", "The values leave out spin–orbit coupling.", "The remaining notes are on the crystal's structure and ground state.", "In our tests on ten oxides and oxychlorides of divalent Cu, the gap in r²SCAN with a U missed measured ones by 0.4 eV on average, and was from 1.0 too narrow to 0.4 too wide.", "r²SCAN+U can choose the wrong magnetic order, or give one to a crystal that really has none.", "With a U, an order of the d orbitals can distort a crystal far more than it really does."], "caution": "The crystal's structure or ground state is in some doubt; see the notes after the results.", "values": {"mean_charges_e": {"Ba": 1.6, "Cu": 1.3, "Te": 3.37, "O": -1.31}, "mean_basin_volumes_Å3": {"Ba": 21.4, "Cu": 9.3, "Te": 8.4, "O": 12.6}}, "structure": {"cell": {"a": 5.597, "c": 8.698}, "sites": [["Ba", "4d", 0, 0.5, 0.25], ["Cu", "2a", 0, 0, 0], ["Te", "2b", 0, 0, 0.5], ["O", "4e", 0, 0, 0.2807], ["O", "8h", 0.2532, 0.2532, 0]], "relaxed_in": "r²SCAN+U (U = 3 eV on Cu)", "starting_structure": "a calculated one from the Open Quantum Materials Database"}, "ground_state": {"method": "r²SCAN+U", "program": "our DFT code", "energy_above_hull_meV_per_atom": 7, "magnetic_order": "antiferromagnetic"}, "notes_on_the_results": {"notes": ["The remaining notes are on the crystal's structure and ground state.", "The crystal's relaxation began in space group Fm-3m with 10 atoms in the primitive cell, and didn't keep that symmetry.", "The crystal lies 7 meV per atom above another structure of this formula, one from the Materials Project in space group P-1."]}, "run_times": {"this_property": ["Our DFT code, r²SCAN+U single point with Bader charges (20 atoms, 216 k-points, spin-polarised): 48 s on 16 vCPUs (Intel Xeon)."]}}